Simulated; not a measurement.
{"formula": "MgGa2Te2Se2", "space_group": "C2", "property": "dielectric response", "method": {"name": "r²SCAN perturbation theory for the field, and r²SCAN+rVV10 finite displacements for the vibrations, at 0 K", "program": "dft", "known_error": "In our tests against measurements, in r²SCAN, electronic permittivities of main-group and closed-shell compounds were typically 4% too high (65 crystals), and static ones under 20 were 4% off (85, mostly measured at room temperature)."}, "notes": ["The indices and the reflectance, at normal incidence, hold well below the gap and above the vibrations, and the polarisability is by Clausius and Mossotti's relation. A single permittivity is a mean over directions, and the single index and the reflectance follow from the mean electronic permittivity. The principal indices are listed lowest first, and the birefringence is their spread.", "Tensors have x along a and y in the plane of a and b, and a Born tensor is that of the atom at its site's listed position, with a row for each direction of the field. An element's sites are numbered in the structure's order.", "The listed frequencies are harmonic, at Γ and transverse, with each degenerate set given once. Stability away from Γ wasn't calculated.", "The static permittivity is for a cell that keeps its shape, so it leaves out any part from a piezoelectric strain.", "The values leave out spin–orbit coupling.", "The remaining notes are on the crystal's structure and ground state.", "The gap in r²SCAN+rVV10 is typically 20 to 30% too narrow, by our tests.", "With spin–orbit coupling a gap in r²SCAN+rVV10 is usually too narrow, so it needn't be nearer the real one than the gap without."], "values": {"static_permittivity": 9.65, "electronic_permittivity": 6.87, "ionic_permittivity": 2.78, "refractive_index": 2.62, "principal_refractive_indices": [2.587, 2.633, 2.643], "birefringence": 0.057, "reflectance_below_the_gap": 0.2, "electronic_polarisability_Å3_per_formula_unit": 31.5, "static_permittivity_tensor": [[9.31, 0, -0.13], [0, 9.9, 0], [-0.13, 0, 9.73]], "electronic_permittivity_tensor": [[6.97, 0, -0.07], [0, 6.93, 0], [-0.07, 0, 6.71]], "born_charges_e": [{"site": "Mg", "mean": 2.06, "tensor": [[2.16, 0, -0.24], [0, 1.82, 0], [0.49, 0, 2.19]]}, {"site": "Ga1", "mean": 2.58, "tensor": [[2.41, 0, 0.57], [0, 2.79, 0], [-0.68, 0, 2.54]]}, {"site": "Ga2", "mean": 2.53, "tensor": [[2.48, 0, -0.42], [0, 2.65, 0], [0.52, 0, 2.45]]}, {"site": "Te", "mean": -1.55, "tensor": [[-1.24, -0.71, -0.16], [-0.43, -1.55, 0.03], [-0.31, 0.05, -1.84]]}, {"site": "Se", "mean": -2.04, "tensor": [[-2.29, 0.14, 0.21], [0.19, -2.08, -0.64], [0.15, -0.48, -1.74]]}], "infrared_active_frequencies_cm-1": [62, 74, 86, 87, 98, 102, 121, 154, 167, 205, 205, 222, 226, 233, 236, 238, 265, 274], "permittivity_that_each_adds": [0.02, 0.13, 0.05, 0.07, 0.05, 0.08, 0.09, 0.0, 0.03, 0.35, 0.31, 0.0, 0.35, 0.13, 0.48, 0.07, 0.24, 0.33], "other_optical_frequencies_cm-1": [], "highest_polar_longitudinal_frequency_cm-1": 299}, "structure": {"cell": {"a": 8.324, "b": 11.135, "c": 5.902, "beta": 133.15}, "sites": [["Mg", "2a", 0, 0, 0], ["Ga", "2a", 0, 0.5105, 0], ["Ga", "2b", 0, 0.2707, 0.5], ["Te", "4c", 0.2234, 0.6514, 0.4845], ["Se", "4c", 0.2292, 0.379, 0.991]], "relaxed_in": "r²SCAN+rVV10", "starting_structure": "a calculated one, made by putting other elements into a structure from the Materials Project or the Crystallography Open Database and relaxing it with the learned potential PET-OMat"}, "ground_state": {"method": "r²SCAN+rVV10", "program": "dft", "energy_above_hull_meV_per_atom": 36, "magnetic_order": "none"}, "notes_on_the_results": {"notes": ["Of the 2.78 that the ions add to the mean permittivity, 0.48 comes from the vibration at 236 cm⁻¹ (kinetic energy 67% Mg and 16% Ga), 0.35 from that at 226 cm⁻¹ (66% Ga and 24% Se) and 0.35 from that at 205 cm⁻¹ (47% Ga and 46% Se). The lowest vibration that adds 0.1 or more is at 74 cm⁻¹ (48% Se, 29% Te and 18% Ga), and adds 0.13. The polar vibrations' mean frequency, weighted by what each adds and taken over inverse squares, is 165 cm⁻¹.", "The lowest optical vibration's kinetic energy is 59% Te, 21% Se and 12% Ga, and the highest one's 83% Mg and 15% Se."]}, "run_times": {"this_property": ["r²SCAN+rVV10 finite-difference Γ-point phonons with their ground state (7 atoms, 75 k-points): 2.6 min on 4 vCPUs (Intel Xeon 6975P-C).", "r²SCAN DFPT permittivity and Born charges with their ground state (7 atoms, 75 k-points, further k-points of its own for the field's response): 2.7 min on 4 vCPUs (Intel Xeon 6975P-C).", "Together these used 21 vCPU-minutes."]}}